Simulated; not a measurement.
{"formula": "Na2S·5H2O", "space_group": "Cmcm", "property": "Seebeck coefficient against doping and temperature", "of": {"carriers": "holes"}, "method": {"name": "Boltzmann equation at a constant relaxation time, on r²SCAN's bands with spin–orbit coupling and without rVV10", "program": "The DFT code and BoltzTraP2 26.3.1", "known_error": "In our only tests with gaps over 1 eV in r²SCAN, on three oxides and TiCoSb, whose gaps reach 2.2 eV, it fell short of all 14 measured coefficients, typically by a third. Our checks add no k-points between the lines that a note describes, so a value can occasionally be off by several times what they show, above all where many bands cross near an edge, as in a supercell."}, "notes": ["Each mass is that of one parabolic band with as many holes and the same conductivity or Seebeck coefficient.", "The values without an axis are for grains of all orientations side by side.", "While one sign of carrier conducts, the coefficient depends on how the relaxation time changes with energy, and not on its length. The second set of values has scattering in proportion to the density of states, which in doped crystals missed measurements by more, nearly always falling short, and sometimes had the wrong sign.", "Doping only moves the Fermi level in the static crystal's bands, which is crude at 10²¹ per cm³. Phonon drag and polarons are left out, and whether the crystal can be so doped or so heated isn't calculated.", "The remaining notes are on the crystal's structure and ground state.", "The gap in r²SCAN+rVV10 is typically 20 to 30% too narrow, by our tests."], "caution": "Some of these results are doubtful; see the notes after them.", "values": {"net_doping_per_cm3": [1e+18, 1e+19, 1e+20, 1e+21], "seebeck_coefficient_microvolt_per_K": {"300 K": [777, 579, 381, 186], "600 K": [829, 631, 432, 233], "900 K": [853, 655, 456, 257]}, "seebeck_coefficient_with_scattering_by_density_of_states_microvolt_per_K": {"300 K": [740, 542, 345, 159], "600 K": [806, 607, 409, 211], "900 K": [840, 642, 443, 245]}, "seebeck_coefficient_by_axis_microvolt_per_K": {"a": {"300 K": [791, 593, 394, 196], "600 K": [825, 627, 428, 227], "900 K": [844, 646, 447, 246]}, "b": {"300 K": [687, 489, 291, 95], "600 K": [782, 583, 386, 196], "900 K": [853, 654, 457, 265]}, "c": {"300 K": [771, 573, 375, 181], "600 K": [842, 644, 445, null], "900 K": [null, null, null, null]}}, "conductivity_over_relaxation_time_1e18_per_ohm_m_s": {"300 K": [0.0043, 0.043, 0.43, 4.1], "600 K": [0.0033, 0.033, 0.32, 3.1], "900 K": [0.0025, 0.025, 0.25, 2.3]}, "conductivity_over_relaxation_time_by_axis_1e18_per_ohm_m_s": {"a": {"300 K": [0.0079, 0.079, 0.79, 8.0], "600 K": [0.0062, 0.062, 0.62, 5.9], "900 K": [0.0045, 0.045, 0.45, 4.3]}, "b": {"300 K": [0.00097, 0.0096, 0.092, 0.6], "600 K": [0.0004, 0.004, 0.039, 0.33], "900 K": [0.00027, 0.0027, 0.027, 0.25]}, "c": {"300 K": [0.0041, 0.041, 0.41, 3.8], "600 K": [0.0032, 0.032, 0.32, null], "900 K": [null, null, null, null]}}, "fermi_level_below_the_valence_band_top_eV": {"300 K": [-0.17, -0.12, -0.05, 0.01], "600 K": [-0.4, -0.28, -0.16, -0.04], "900 K": [-0.65, -0.47, -0.29, -0.1]}, "conductivity_mass_in_electron_masses": {"300 K": [6.5, 6.5, 6.5, 6.8], "600 K": [8.7, 8.7, 8.7, 9.1], "900 K": [11, 11, 12, 12]}, "seebeck_mass_in_electron_masses": {"300 K": [9.0, 9.0, 9.0, 8.5], "600 K": [6.7, 6.7, 6.7, 6.4], "900 K": [5.4, 5.4, 5.4, 5.2]}, "highest_power_factor_over_relaxation_time_1e10_W_per_m_K2_s": {"300 K": 14, "600 K": 17, "900 K": 15}, "doping_at_that_power_factor_per_cm3": {"300 K": 1e+21, "600 K": 1e+21, "900 K": 1e+21}, "seebeck_coefficient_at_that_power_factor_microvolt_per_K": {"300 K": 186, "600 K": 233, "900 K": 257}, "gap_of_these_bands_eV": 4.02}, "structure": {"cell": {"a": 6.375, "b": 12.357, "c": 8.562}, "sites": [["Na", "4a", 0, 0, 0], ["Na", "4c", 0, 0.4546, 0.25], ["O", "4c", 0, 0.0919, 0.25], ["O", "16h", 0.2404, 0.3774, 0.074], ["H", "8g", 0.1237, 0.1386, 0.25], ["H", "16h", 0.1725, 0.3512, 0.5218], ["H", "16h", 0.1863, 0.1848, 0.6206], ["S", "4c", 0, 0.6867, 0.25]], "relaxed_in": "r²SCAN+rVV10", "starting_structure": "a measured one from the Crystallography Open Database"}, "ground_state": {"method": "r²SCAN+rVV10", "program": "dft", "energy_above_hull_meV_per_atom": 0, "magnetic_order": "none"}, "notes_on_the_results": {"notes": ["The holes are so heavy that they may hop rather than move in bands, which the calculation assumes.", "The bands have a gap of 4.02 eV, against a gap of 4.02 eV without spin–orbit coupling.", "Within 0.3 eV of their top, the valence bands have maxima at Γ (one valley), at Γ (one valley, 0.04 eV lower), at the zone-boundary point k = (0, 1, 0) (one valley, 0.12 eV lower), at the zone-boundary point k = (0, 0, 0.5) (one valley, shared by 2 bands, 0.14 eV lower) and further off at other points. Here k is in the reciprocal axes of the conventional cell. Valleys with a barrier of under 15 meV between them count as one. Where two bands cross, the interpolation can make the crossing look like a valley.", "The sums count the calculated bands' states within 1.2 eV of the band edges, with BoltzTraP2's limit on the Fermi function's argument (fd._FD_XMAX) set to 60. For the second set, our script finds the mean squared velocity at each energy in bins of 0.005 meV, on up to eight randomly shifted k-meshes.", "BoltzTraP2 interpolated the bands from 276 k-points that symmetry leaves distinct, and misses further points near the edges by about 1 meV. The crystal's lattice planes lie up to 8.6 Å apart, so each k-point near a band edge was put on a line of 16 across the zone, at right angles to those planes. As a check, the sums were repeated with lines of half as many, and with a Fourier series that is smoother from one line to the next, each time with other random shifts. That changes the given tables of Seebeck coefficients and conductivities by 5% or less, with a coefficient's size taken as at least 86 μV/K and at most 500. Any that it changes by over 5%, or doesn't give, is null, as is an axis's coefficient wherever its conductivity is. So is any mass or power factor that rests on one, or itself changes by over 10%, or whose best doping isn't settled.", "The highest power factor is sought among the dopings of 10¹⁷ to 10²¹ per cm³ that give the coefficient the carriers' own sign, and leave the Fermi level within 0.5 eV of the gap. At 300, 600 and 900 K it is still rising at one of those limits."]}, "run_times": {"this_property": ["r²SCAN single point (36 atoms, 36 k-points): 9 s on 4 vCPUs (AMD EPYC).", "r²SCAN single point (36 atoms, 144 k-points): 8 s on 16 vCPUs (AMD EPYC).", "r²SCAN single point with band energies (36 atoms, 36 k-points, bands at 48 k-points): 8 s on 16 vCPUs (AMD EPYC).", "r²SCAN single point with band energies (36 atoms, 36 k-points, bands at 8 k-points): 10 s on 4 vCPUs (AMD EPYC).", "r²SCAN+SOC single point with band energies, 3 runs (36 atoms, 36 k-points): from 11 s (bands at 34 k-points) to 22 s (bands at 56 k-points) on 16 vCPUs, summing to 48 s.", "r²SCAN+SOC single point with band energies (36 atoms, 36 k-points, bands at 198 k-points): 2.3 min on 16 vCPUs (Intel Xeon).", "BoltzTraP2, band interpolation and Boltzmann transport, 3 runs (36 atoms, 8 bands): from 17 s to 24 s (both of those: 276 irreducible k-points) on 4 vCPUs (AMD EPYC), summing to 60 s.", "BoltzTraP2, band interpolation and search for valleys (36 atoms, 8 bands, 84 irreducible k-points): 2 s on 4 vCPUs (AMD EPYC).", "Together these used 59 vCPU-minutes."]}}